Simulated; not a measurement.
{"formula": "Ca2Sn", "space_group": "Pnma", "property": "point defect", "of": {"defect": "interstitial Li"}, "method": {"name": "HSE06 supercell at one k-point, with the atoms held where r²SCAN left them after a search in PBEsol, and corrected for its size", "program": "VASP 6.6.1, with our DFT code for the band gap and the permittivities, and pydefect 0.10.1 for the correction"}, "notes": ["Charges from +1 to −1 were calculated, in a supercell of 48 atoms whose images lie 12.4 Å apart. There, at one mean-value k-point, away from Γ, VASP relaxed eight defect structures with PBEsol, and then, with r²SCAN, the best at each charge that the defect held. A relaxation stops, often at its first step in the second functional, once it is predicted to gain under 4 meV more in the first or 8 meV in the second, and that gain is counted. One that runs out of steps may have up to 50 meV left. The size correction (after Kumagai and Oba) uses a static permittivity of 22 to 26 by axis, from our DFT code's perturbation theory with r²SCAN. That functional gives this crystal a direct gap of only 0.31 eV, so the permittivity is a rough one, from a coarse k-mesh that avoids the points of high symmetry.", "Only its likeliest places were calculated, so a lower one may have been missed. Only the nearest neighbours are listed, so longer bonds may be left out.", "A shallow level's depth isn't the hybrid's own, since the model takes its mass and permittivity from the study in r²SCAN."], "caution": "Some of these results are doubtful; see the notes after them.", "structure": {"cell": {"a": 7.926, "b": 5.067, "c": 9.532}, "sites": [["Ca", "4c", 0.0216, 0.25, 0.1839], ["Ca", "4c", 0.1574, 0.25, 0.5715], ["Sn", "4c", 0.2508, 0.25, 0.8921]], "relaxed_in": "r²SCAN", "starting_structure": "a calculated one from the Materials Project"}, "values": {"host_band_gap_eV": 0.39, "stable_charges": [1, 0], "transition_levels": [{"charges": "+1/0", "above_valence_band_eV": 0.39, "below_conduction_band_eV": 0.0, "kind": "shallow donor"}]}, "ground_state": {"method": "r²SCAN", "program": "our DFT code", "energy_above_hull_meV_per_atom": 0, "magnetic_order": "none"}, "notes_on_the_results": {"notes": ["VASP then ran HSE06 on two of the defect's structures and on the perfect cell, with the atoms held. Those are the states that were stable in r²SCAN or might become so, and the hybrid hasn't tested any other charge. The valence-band top is the perfect cell's highest level, moved by r²SCAN's step from its k-point to the true top, and the gap of 0.4 eV is HSE06's by our DFT code. These values leave out spin–orbit coupling, which hardly changes the ground state's gap.", "As the Fermi level rises through the gap, the defect's charge goes from +1 to 0. (+1/0) is shallow: no deeper state of its electron was found, and a hydrogen-like model with a calculated band mass of 0.28 free-electron masses binds it by under 0.01 eV. No negative state was found to be stable in the gap.", "Counting from the valence-band top, the study from r²SCAN's energies, in the same gap, has (+1/0) shallow, under 0.01 eV from the conduction-band bottom by a hydrogen-like model.", "At a charge of +1, it has 2 Sn at 2.65 to 3.06 Å and 4 Ca at 2.78 to 2.99 Å.", "In HSE06 some of the charge is in a band at a charge of 0, so that state is left out.", "These further numbers aren't settled. A state at a charge of 0 isn't counted, since some of the charge is in a band. If it is counted, then by HSE06's own states, at +1 and 0, (+1/0) lies 0.11 eV inside the conduction band. The energy of so spread an electron depends on the cell. At its one k-point, the perfect crystal's lowest empty level lies 0.34 eV above the conduction-band bottom, and the electron gains up to 0.09 eV by exchange with itself.", "The remaining notes are on the crystal's structure and ground state.", "In r²SCAN, a gap as narrow as this crystal's is often half the real one, or less."], "on_the_method": {"known_error": "This sort of defect wasn't checked systematically, but donors' levels deeper than 0.1 eV were 0.3 eV from measured ones on average, and anion vacancies' 0.5 eV."}}, "run_times": {"this_property": ["Our DFT code, r²SCAN single point (12 atoms, 45 k-points): 11 s on 4 vCPUs (AMD EPYC).", "Our DFT code, HSE06 single point with band energies (12 atoms, 54 k-points, bands at 3 k-points): 4.5 min on 16 vCPUs (AMD EPYC).", "Our DFT code, r²SCAN single point with band energies (12 atoms, 54 k-points, bands at 4 k-points): 12 s on 4 vCPUs (AMD EPYC).", "Our DFT code, r²SCAN DFPT permittivity and Born charges with their ground state (12 atoms, 45 k-points): 3.5 min on 16 vCPUs (AMD EPYC).", "Our DFT code, r²SCAN DFPT Γ-point phonons with their ground state (12 atoms, 45 k-points): 17 min on 16 vCPUs (AMD EPYC).", "pydefect, finite-size charge corrections, 9 runs: 2 to 3 s each on 4 vCPUs (AMD EPYC), summing to 19 s.", "Its runs, timed or not, include those on the perfect crystal, and the semilocal search for the defect's structures."]}}